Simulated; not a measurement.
{"formula": "AuGeAs", "space_group": "C2", "property": "effective masses", "method": {"name": "r²SCAN without spin–orbit coupling or phonons, as the bare bands' conductivity masses, averaged over each edge's carriers at 300 K", "program": "The DFT code and BoltzTraP2 26.3.1"}, "notes": ["A carrier's mass is the harmonic mean over directions.", "The distance to the next band is the least at one k-point, among the states within 0.1 eV of the edge.", "Spin–orbit coupling on its heavy atoms can change the masses markedly.", "Coordinates of k are in the reciprocal axes of the conventional cell."], "caution": "Some of these results are doubtful; see the notes after them.", "structure": {"cell": {"a": 7.51, "b": 6.267, "c": 6.338, "beta": 118.85}, "sites": [["Au", "4c", 0.2486, 0, 0.2468], ["Ge", "4c", 0.1858, 0.3693, 0.0791], ["As", "4c", 0.1853, 0.1255, 0.5851]], "relaxed_in": "r²SCAN", "starting_structure": "a calculated one from the Materials Project"}, "values": {"electron_mass_mₑ": 0.15, "electron_masses_by_direction_mₑ": {"at 4° from the normal to the bc plane": 0.45, "across that direction": 0.11}, "electron_density_of_states_mass_mₑ": 0.51, "effective_density_of_conduction_states_at_300_K_per_cm3": 9.2e+18, "conduction_bottom_at": "near k = (0.34, 0.43, −0.54)", "distance_to_the_next_conduction_band_eV": 0.51, "hole_mass_mₑ": 0.21, "hole_masses_by_direction_mₑ": {"at 15° from c": 0.092, "along b": 0.37, "at 15° from the normal to the bc plane": 2.1}, "hole_density_of_states_mass_mₑ": 0.66, "effective_density_of_valence_states_at_300_K_per_cm3": 1.4e+19, "valence_top_at": "near k = (0.6, 0, −0.33)", "distance_to_the_next_valence_band_eV": 1.16}, "ground_state": {"method": "r²SCAN", "program": "dft", "energy_above_hull_meV_per_atom": 36, "magnetic_order": "none"}, "notes_on_the_results": {"notes": ["The gap of these bands, 0.26 eV, is well under HSE06's with spin–orbit coupling, 0.48, so a light band's mass is probably too light.", "The remaining notes are on the crystal's structure and ground state.", "The crystal lies 36 meV per atom above another structure of this formula, one from our own calculations in space group Cc.", "In r²SCAN, a gap as narrow as this crystal's is often half the real one, or less."], "on_the_method": {"known_error": "These bands' gap is far from HSE06's, which our tests don't cover, and a light band's mass can then be off by a factor of two or more."}}, "run_times": {"this_property": ["r²SCAN single point with band energies, 3 runs (6 atoms, 175 k-points): from 16 s (bands at 2 k-points) to 41 s (bands at 238 k-points) on 4 vCPUs, summing to 83 s.", "r²SCAN single point with band energies, 3 runs (6 atoms, 175 k-points): from 12 s to 14 s (both of those: bands at 320 k-points) on 16 vCPUs (AMD EPYC), summing to 39 s.", "BoltzTraP2, band interpolation and Boltzmann transport (6 atoms, 2 bands, 595 irreducible k-points): 7 s on 4 vCPUs (AMD EPYC).", "Together these used 16 vCPU-minutes."]}}